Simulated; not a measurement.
{"formula": "Li3Mn2ScSe6", "space_group": "C2/m", "property": "band gap", "method": {"name": "HSE06, without phonons or spin–orbit coupling", "program": "dft", "known_error": "In our tests HSE06 and r²SCAN disagreed on which magnets are half-metals, as on Co₂MnSi and Co₂FeSi, and we have no test of one spin's gap against measurement."}, "notes": ["HSE06 exaggerates a metal's splitting of the spins, and can make a half-metal of one that really has no such gap, or no moments.", "The calculation keeps the crystal's symmetry, so it could miss a gap that needs orbitals or charges to order, or atoms to pair.", "The remaining notes are on the crystal's structure and ground state.", "Without a U, r²SCAN can turn an insulating sulfide or selenide with moments into a metal, as r²SCAN did GaV₄S₈ in our tests, though most such metals had no gap in HSE06 either.", "r²SCAN can give a metal moments that are too large, or that the real one lacks, and can choose the wrong order."], "structure": {"cell": {"a": 6.514, "b": 11.312, "c": 6.724, "beta": 108.87}, "sites": [["Li", "2a", 0, 0, 0], ["Li", "4g", 0, 0.3295, 0], ["Mn", "4h", 0, 0.1656, 0.5], ["Sc", "2d", 0, 0.5, 0.5], ["Se", "4i", 0.2371, 0, 0.7382], ["Se", "8j", 0.2491, 0.1712, 0.2657]], "relaxed_in": "r²SCAN", "starting_structure": "a calculated one from the Alexandria database"}, "values": {"band_gap_eV": 0.0, "gap_of_one_spin_eV": 2.36}, "ground_state": {"method": "r²SCAN", "program": "dft", "energy_above_hull_meV_per_atom": 25, "band_gap_eV": 0.0, "magnetic_order": "ferromagnetic"}, "notes_on_the_results": {"notes": ["It is a half-metal in HSE06: the minority spin has a gap of 2.36 eV, with the Fermi level about 0.4 eV above the gap's lower edge.", "In r²SCAN it is a half-metal too."]}, "run_times": {"this_property": ["HSE06 single point with band energies, 2 runs (12 atoms, 4×4×4 k-mesh, bands at 12 k-points, spin-polarised): 52 to 58 s each on 16 vCPUs (AMD EPYC).", "PBEsol+U single point, 2 runs (12 atoms, 18 k-points, spin-polarised): 6 s each on 4 vCPUs (AMD EPYC).", "PBEsol+U search for the lowest filling of the orbitals (12 atoms, 18 k-points, spin-polarised, light settings): 10 s on 4 vCPUs (Intel Xeon).", "Together these used 31 vCPU-minutes."]}}